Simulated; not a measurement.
{"material": "P2₁/c La₂Si₂O₇(011), distorted by relaxation, on Im-3m W(110)", "what": "A dielectric film's permittivity, and the inverse capacitance of its ideal interface, calculated in r²SCAN+rVV10", "check_against_measurements": "The interface capacitance from this method failed its check against measurements, so it is only an ideal, abrupt interface's and shouldn't be taken for a real device's. On six measured capacitors it did worse than guessing, being about 60 m²/F too low for two of amorphous Al₂O₃, for which sapphire stood in, and from 7 too low to 9 too high for the others. The permittivities were far better than guessing, but also missed the bars that were set beforehand: the static one through a few crystals with soft modes, and the electronic one narrowly.", "cell": {"method": "Both lattices are from r²SCAN+rVV10 in VASP, and the electrode is strained to fit the film. This is the pair's smallest fit, whose faces needn't be those that would grow. The learned potential PET-MAD, with D3's dispersion, relaxed 32 placings and chose the endings and how the two lie. r²SCAN+rVV10 in our DFT code then relaxed the stack to 0.01 eV/Å, within any symmetry that it nearly had, and with the electrode's last 3 Å held where that potential left it. The DFT runs have no spin. It wasn't searched for unstable modes, and nothing tests whether the two would react.", "film": {"bulk_lattice_lengths_A": [5.424, 8.746, 14.177], "atoms": 132, "thickness_between_outer_atoms_A": 20.8, "plane_at_the_interface_before_relaxing": "2 La"}, "electrode": {"bulk_lattice_lengths_A": [3.159, 3.159, 3.159], "atoms": 60, "thickness_between_outer_atoms_A": 9.1, "plane_at_the_interface_before_relaxing": "12 W", "strain_in_the_plane": "+2.0% and −0.9%"}, "shortest_distance_across": "2.10 Å, from the electrode's W to the film's O"}, "warnings": ["Some of these results are doubtful; see the notes after them."], "with_frozen_ions": {"method": "r²SCAN+rVV10, with electrons and then holes drawn in by a charged sheet over the film. The ions are frozen.", "program": "our DFT code", "no_value": "The gate changed the filling of the film's own levels by more than our limit, which is 2% of the added carriers, with both electrons and holes. That says nothing of a real stack's leakage, since this functional's gaps are too narrow and the levels may belong to the film's cut faces."}, "bulk_crystal": {"method": "The dielectric response of the film's bulk crystal in r²SCAN+rVV10, along the film's normal, at 0 K and in a fixed cell", "program": "our DFT code", "known_error": "Against measurements, the electronic value was 5% too high on average (41 crystals). The static one was a median of 5% off (43), but up to 60% too high where a mode is soft, and over three times too high in rutile.", "warnings": ["Some of these results are doubtful; see the notes after them."], "pressure_at_this_lattice_GPa": -0.1, "static_permittivity": 11.3, "electronic_permittivity": 3.26, "notes_on_the_results": {"warnings": ["The static dielectric tensor may be off by 0.1% because a polar mode is soft. Rerun with .accuracy('high') and without any SCF tolerance, then compare the two tensors."]}}, "structure": {"about": "As relaxed above. The first 132 atoms are the film's.", "cell_in_the_plane_A": [[5.424, 0.0], [-0.094, 15.782]], "symbols": "La La O O O O O La O Si O O Si O Si Si O O O La O O O O La O O O Si Si O Si O O Si O La O O O O O La La La La O O O O O La O Si O O Si O Si Si O O O La O O O O La O O O Si Si O Si O O Si O La O O O O O La La La La O O O O O La O Si O O Si O Si Si O O O La O O O O La O O O Si Si O Si O O Si O La O O O O O La La W W W W W W W W W W W W W W W W W W W W W W W W W W W W W W W W W W W W W W W W W W W W W W W W W W W W W W W W W W W W", "positions_A": "4.56 8.82 37.78; 4.70 2.83 37.52; 3.02 10.49 37.55; 0.36 10.75 37.29; 1.67 2.58 37.43; 4.42 0.79 36.96; 0.88 7.64 37.06; 4.33 12.65 36.54; 3.29 4.38 36.38; 1.78 10.70 36.50; 3.43 7.61 36.21; 0.50 4.52 36.29; 1.86 3.63 36.22; 5.67 14.52 35.84; 1.87 7.89 35.80; 4.44 15.58 35.70; 2.11 12.09 35.77; 3.17 14.57 35.54; 1.74 9.48 35.41; 4.58 5.84 34.88; 1.85 2.96 34.71; 1.43 7.00 34.53; 4.92 12.18 34.46; 4.66 0.73 34.35; 1.66 13.63 33.97; 4.34 9.89 33.29; 3.10 4.85 33.23; 4.26 7.25 32.92; 1.89 3.76 33.30; 4.50 11.50 33.07; 0.53 4.62 32.98; 4.56 0.26 32.81; 0.26 14.98 32.45; 3.16 12.15 32.43; 4.42 8.69 32.22; 3.10 15.24 32.43; 1.78 6.79 32.21; 0.29 11.85 32.05; 2.24 2.79 32.06; 4.82 1.49 31.81; 5.78 8.70 31.32; 3.16 8.77 31.16; 4.41 3.79 31.15; 1.72 0.85 31.01; 4.42 13.61 30.73; 1.74 10.71 30.47; 3.04 5.70 30.24; 0.45 5.85 30.10; 1.37 13.02 29.88; 3.97 11.68 29.57; 0.44 2.63 29.62; 4.41 7.68 29.24; 2.94 15.10 29.29; 1.79 5.77 29.17; 3.04 2.37 29.31; 0.35 15.28 29.22; 1.60 14.26 28.89; 5.69 9.87 28.59; 1.67 2.91 28.61; 4.33 10.74 28.32; 2.02 7.13 28.33; 3.08 9.69 28.26; 1.78 4.47 28.19; 4.46 0.94 27.84; 1.61 13.79 27.34; 1.31 1.99 27.34; 4.81 7.72 26.92; 4.47 11.58 26.93; 1.66 8.79 26.56; 4.37 5.22 26.21; 3.09 -0.05 26.07; 4.08 2.55 26.05; 1.76 14.67 25.98; 4.37 6.77 25.70; 0.40 15.54 25.71; 4.46 11.12 25.37; 5.69 10.10 25.01; 2.94 7.21 25.07; 4.36 3.91 25.25; 3.08 10.32 24.98; 1.76 1.94 25.13; 5.44 6.98 24.49; 2.12 13.73 24.73; 4.69 12.36 24.38; 5.71 3.81 24.33; 3.15 4.01 24.13; 4.33 14.69 23.86; 1.64 11.81 23.52; 4.32 8.80 23.17; 1.68 5.83 23.33; 3.02 0.89 23.21; 0.37 1.00 23.03; 1.83 8.09 22.43; 4.50 7.42 21.38; 0.39 13.61 22.24; 4.39 2.88 22.27; 2.95 10.34 21.77; 1.75 1.04 22.18; 2.95 13.42 21.93; 0.40 10.26 21.82; 1.70 9.34 21.41; 5.58 4.99 21.58; 1.61 14.04 21.25; 4.42 5.93 20.87; 1.91 2.58 21.69; 3.05 5.14 21.23; 1.72 15.67 21.06; 4.49 11.92 20.39; 1.64 8.89 19.81; 1.24 13.41 19.83; 4.94 2.71 19.82; 4.77 5.80 19.24; 1.50 3.98 19.79; 4.68 0.23 19.05; 3.00 10.97 18.80; 4.08 13.43 18.61; 1.70 10.06 18.62; 4.16 1.78 18.75; 0.44 11.04 18.67; 4.02 5.50 17.74; 5.24 4.71 17.04; 2.60 2.00 19.05; 4.40 14.82 17.93; 2.57 4.87 17.94; 1.87 12.88 17.70; 4.48 1.91 17.16; 1.68 9.29 17.16; 3.74 6.98 17.10; 0.35 14.82 17.04; 3.10 15.13 16.98; 1.22 7.02 17.47; 1.49 1.17 17.22; 0.62 14.92 6.00; 1.54 13.61 8.14; 0.62 14.93 10.38; 1.52 13.62 12.59; 0.52 14.86 14.81; 5.16 12.29 6.00; 0.65 10.98 8.14; 5.15 12.29 10.38; 0.63 10.97 12.59; 5.14 12.24 14.73; 4.27 9.66 6.00; 5.18 8.35 8.14; 4.27 9.66 10.37; 5.20 8.38 12.60; 4.30 9.66 14.72; 3.34 14.92 6.00; 4.25 13.61 8.14; 3.33 14.93 10.38; 4.24 13.60 12.59; 3.25 14.93 14.86; 2.45 12.29 6.00; 3.36 10.98 8.14; 2.44 12.29 10.37; 3.32 10.95 12.61; 2.43 12.25 14.68; 1.56 9.66 6.00; 2.47 8.35 8.14; 1.56 9.66 10.37; 2.50 8.36 12.59; 1.58 9.63 15.09; 0.67 7.03 6.00; 1.58 5.72 8.14; 0.68 7.04 10.37; 1.62 5.71 12.60; 0.78 7.06 14.62; 5.21 4.40 6.00; 0.69 3.09 8.14; 5.21 4.41 10.37; 0.68 3.10 12.59; 5.25 4.46 14.96; 4.32 1.77 6.00; 5.23 0.46 8.14; 4.31 1.77 10.38; 5.19 0.45 12.62; 4.31 1.85 14.92; 3.38 7.03 6.00; 4.29 5.72 8.14; 3.39 7.04 10.38; 4.32 5.73 12.60; 3.50 7.04 14.90; 2.49 4.40 6.00; 3.41 3.09 8.14; 2.50 4.40 10.38; 3.44 3.11 12.63; 2.52 4.45 14.73; 1.61 1.77 6.00; 2.52 0.46 8.14; 1.60 1.78 10.38; 2.52 0.44 12.61; 1.57 1.83 14.61"}, "notes_on_the_results": {"warnings": ["In the film's middle, bonds have changed by 0.12 Å rms and the spacing by +0.1%. So it is no longer quite the named crystal."]}, "run_times": ["structure search with the learned potential PET-MAD and D3 (192 atoms): 521 s on 16 vCPUs (AMD EPYC).", "r²SCAN+rVV10 relaxation of the stack in our DFT code (192 atoms): 1,831 s on 32 vCPUs (AMD EPYC).", "r²SCAN+rVV10 gating of the stack with frozen ions in our DFT code, 2 runs (192 atoms): 1,178 to 1,662 s each on 32 vCPUs (AMD EPYC).", "r²SCAN+rVV10 dielectric response of the bulk crystal in our DFT code (44 atoms): 197 s on 32 vCPUs (AMD EPYC)."]}